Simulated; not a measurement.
{"formula": "HgGaF6", "space_group": "P-1", "property": "relaxed structure and formation energy", "method": {"name": "r²SCAN", "program": "dft", "known_error": "On oxides and halides in our tests, it missed measured formation enthalpies by 0.07 eV per atom and volumes by 1% on average. Its competing phases and elements may have used any of our builds. Put on one zero, their energies agreed within 0.13 meV per atom in nine of ten, but about one magnetic run in fifty ended in another state."}, "notes": ["The values with spin–orbit coupling rest on a further run, with no atom moved and the spins started along c. All the others leave it out.", "The hull is built from a list of measured and predicted phases of these elements, in the same method. Most of those were relaxed by a learned potential and then loosely by DFT, which in a few left the potential's cell as it was.", "A label such as F1 counts that element's sites, in the structure's order.", "Our list of phases has no other structure of this formula, so none was compared.", "r²SCAN can choose the wrong magnetic order, or give one to a crystal that really has none."], "caution": "Some of these results are doubtful; see the notes after them.", "values": {"formation_energy_eV_per_atom": -2.019, "energy_above_hull_meV_per_atom": 68, "cohesive_energy_eV_per_atom": 3.09, "band_gap_eV": 0.62, "gap_is_direct": false, "least_direct_gap_eV": 0.71, "density_g_per_cm3": 6.02, "volume_Å3_per_atom": 13.26, "magnetic_order": "ferromagnetic", "kind_of_order_is_decided_in_this_method": false, "net_moment_μB_per_formula_unit": 1.0, "formation_energy_with_spin_orbit_eV_per_atom": -2.024, "band_gap_with_spin_orbit_eV": 0.61, "dimensions_of_bonding": 3, "is_polar": false, "nearest_neighbours_Å": {"Ga–F": 1.81, "Hg–F": 2.09}, "neighbours": {"Hg": "6 F (2 at 2.09, 2 at 2.10 and 2 at 2.39 Å)", "Ga": "6 F (2 at 1.81, 2 at 1.94 and 2 at 1.95 Å) [GaF₆ octahedron]", "F1": "1 Ga at 1.95 Å and 1 Hg at 2.09 Å (Ga–F–Hg 136°)", "F2": "1 Ga at 1.94 Å and 1 Hg at 2.10 Å (Ga–F–Hg 131°)", "F3": "1 Ga at 1.81 Å and 1 Hg at 2.39 Å (Ga–F–Hg 136°)"}, "shortest_distances_of_other_pairs_Å": {"Hg–Ga": 3.68}, "lowest_mixture_of_other_formulas": [{"formula": "GaF3", "space_group": "R-3c", "share_of_atoms": 0.5, "formation_energy_eV_per_atom": -2.903, "structure_is_from": "the Materials Project"}, {"formula": "HgF4", "space_group": "P2_1/c", "share_of_atoms": 0.312, "formation_energy_eV_per_atom": -1.067, "structure_is_from": "our own calculations"}, {"formula": "HgF2", "space_group": "Fm-3m", "share_of_atoms": 0.188, "formation_energy_eV_per_atom": -1.614, "structure_is_from": "the Materials Project"}], "energy_above_that_mixture_meV_per_atom": 68}, "structure": {"cell": {"a": 5.027, "b": 5.084, "c": 5.453, "alpha": 64.2, "beta": 89.09, "gamma": 60.81}, "sites": [["Hg", "1a", 0, 0, 0], ["Ga", "1f", 0.5, 0, 0.5], ["F", "2i", 0.1165, 0.1522, 0.2588], ["F", "2i", 0.254, 0.1692, 0.7337], ["F", "2i", 0.4409, 0.4226, 0.2829]], "relaxed_in": "r²SCAN", "before_relaxation": {"source": "a calculated one from the Alexandria database", "space_group": "P-1", "cell": {"a": 5.185, "b": 5.237, "c": 5.587, "alpha": 63.12, "beta": 89.4, "gamma": 61.54}, "sites": [["Hg", "1a", 0, 0, 0], ["Ga", "1f", 0.5, 0, 0.5], ["F", "2i", 0.1241, 0.1483, 0.2568], ["F", "2i", 0.2571, 0.1597, 0.7303], ["F", "2i", 0.432, 0.4261, 0.283]]}}, "notes_on_the_results": {"notes": ["DFT reaches this structure both by itself and after a learned potential has taken the relaxation's first steps. No distortion of lower symmetry was looked for, except any that an order of spins or orbitals brings, so the crystal may be unstable against one.", "Another state ties with parallel spins, which are shown by convention.", "The lowest orders that were compared lie within 1 meV per magnetic atom of each other, so in this method the crystal would order only below about 10 K, if at all, unless other pairs of spins couple more strongly.", "Through its 6 F, Hg shares corners with 6 Ga. Through its 6 F, Ga shares corners with 6 Hg.", "The formation energy is relative to solid Hg, α-Ga and F₂ molecules.", "The magnetic order is undecided, since the lowest states are too close to rank with confidence.", "The gap depends on the order: in r²SCAN and on the same k-points, another state, with opposed spins and no net moment, has a gap that is 0.20 eV wider.", "The band gap is indirect, from the zone-boundary point k = (0.5, 0, −0.5) to the zone-boundary point k = (0, 0.5, 0.5). Both edges of the gap belong to the minority spin. The least direct gap within one spin lies at a point near k = (0.09, 0.37, 0.54). Here k is in the reciprocal axes of the conventional cell.", "At its size, the gap in r²SCAN is typically 20 to 40% too narrow, by our tests, and can be under half the real one."]}, "run_times": {"relaxation_and_ground_state": ["The learned potential PET-MAD, first guess at the structure, which DFT may not use (8 atoms): 12 s on 4 vCPUs (Intel Xeon).", "r²SCAN single point, 10 runs (8 atoms): from 9 s (80 k-points, spin-polarised) to 15 s (144 k-points, spin-polarised, light settings) on 4 vCPUs (Intel Xeon), summing to 2.0 min.", "r²SCAN single point, 10 runs (spin-polarised): from 4 s (16 atoms, 72 k-points, light settings) to 16 s (8 atoms, 384 k-points) on 16 vCPUs (Intel Xeon), summing to 88 s.", "r²SCAN relaxation, 5 runs (spin-polarised): from 12 s (8 atoms, 100 k-points, 7 steps) to 26 s (8 atoms, 432 k-points, 2 steps) on 16 vCPUs (Intel Xeon), summing to 94 s.", "r²SCAN single point with band energies, 3 runs (8 atoms, 384 k-points, spin-polarised): from 11 s (bands at 15 k-points) to 27 s (bands at 634 k-points) on 16 vCPUs (Intel Xeon), summing to 51 s.", "r²SCAN single point with band energies (8 atoms, 5×5×5 k-mesh, bands at 18 k-points, spin-polarised): 13 s on 4 vCPUs (Intel Xeon).", "r²SCAN+SOC single point with band energies (8 atoms, 5×5×5 k-mesh, bands at 18 k-points): 16 s on 16 vCPUs (Intel Xeon).", "Together these used 76 vCPU-minutes."]}}